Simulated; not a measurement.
{"conductor": "IrAl (CsCl type)", "boundary": "Σ3 (112)[1-10] symmetric tilt boundary", "disorientation_deg": 60, "series": ["The resistance of grain boundaries in IrAl (CsCl type): symmetric tilt about [1-10]", "The resistance of grain boundaries in IrAl (CsCl type): symmetric tilt about [-111]", "The resistance of grain boundaries in IrAl (CsCl type): the misorientation of the (111) twin, on other planes through [1-10]", "The resistance of the Σ3 (112)[1-10] symmetric tilt boundary in cubic conductors"], "method": "Landauer transmission at zero bias between two semi-infinite perfect crystals, from plane-wave PAW DFT in our DFT code, in r²SCAN, PBEsol, LAK (the meta-GGA of Lebeda, Aschebrock and Kümmel) and PBEsol+SOC (with spin–orbit coupling), all on one structure. The junction's potential comes from a slab of 78 atoms, with about 15 Å or more of each crystal, k-points that span 38 Å or more, a Gaussian smearing of 0.1 eV and no search for lower electronic states. The program then solved that slab again with Fermi–Dirac occupations at 300 K, on k-points that it chose for an error of 1% in the resistance (300 inequivalent ones in r²SCAN, where the table of runs counts the first run's). Each crystal's potential comes from a bulk run of its own. The plane waves fade out smoothly around 570 eV in r²SCAN, 330 eV in PBEsol, 570 eV in LAK and 330 eV in PBEsol+SOC. The conductance per area, G, is averaged over the electrons' energies at 300 K, with the atoms at rest, and is summed over 1,593 inequivalent k-points in r²SCAN, which the program refined. With G₁ and G₂ the perfect crystals' ballistic conductances, the specific resistance is 1/G − (1/G₁ + 1/G₂)/2, a formula that takes the arriving electrons' directions to be randomised. 1 fΩ m² is 10⁻¹⁵ Ω m².", "structure_found_by": "The clean boundary is flat, ordered and at 0 K. 1,282 trials on interatomic potentials, ranked by the learned potential PET-MAD, proposed its forms, at the crystal's own composition. r²SCAN relaxed the best in a periodic bicrystal, whose boundaries are about 12 Å apart, and this is the lowest that ended soundly, or the simplest that ties with it. It was then set between two perfect crystals at r²SCAN's lattice, which were held at the offset of that bicrystal's grains, and r²SCAN relaxed the 19 Å between them again, in a slab with about 7 Å or more of each.", "tests": "On 15 ordered grain boundaries in 11 conductors, 25 Å of each crystal in the slab changed the resistance by at most 0.5%. Relaxing a region about 10 Å thicker around each of those boundaries changed its resistance by at most 2%. As a second code, SIESTA with TBtrans repeated 200 of our smaller ordered boundaries in PBEsol, on the same structures and by the same formula. Of those, 95 had a guest, and 183 were drawn at random. It gave no result on 2 more. Our DFT code's whole resistance differed from SIESTA's by a median 1.3%, and by at most 20%.", "lab_check": "We found no usable measurement of the resistance of a boundary or fault in such a compound. On elemental metals' clean boundaries this method missed its lab check, as in earlier studies, since real polycrystals resisted up to several times as much.", "doubts": ["Some of these results are doubtful; see the notes after them."], "results": {"r²SCAN": {"specific_resistance_fOhm_m2": 2.77, "conductance_per_fOhm_m2": 0.1672, "perfect_crystal's_ballistic_conductance_per_fOhm_m2": 0.312, "percent_of_channels_reflected": 46.4, "program's_estimate_of_the_k_sum's_error_in_the_conductance_percent": 0.5}, "PBEsol": {"specific_resistance_fOhm_m2": 2.6, "conductance_per_fOhm_m2": 0.1771, "perfect_crystal's_ballistic_conductance_per_fOhm_m2": 0.328, "percent_of_channels_reflected": 46.0, "program's_estimate_of_the_k_sum's_error_in_the_conductance_percent": 0.5}, "LAK": {"specific_resistance_fOhm_m2": 3.23, "conductance_per_fOhm_m2": 0.148, "perfect_crystal's_ballistic_conductance_per_fOhm_m2": 0.283, "percent_of_channels_reflected": 47.7, "program's_estimate_of_the_k_sum's_error_in_the_conductance_percent": 0.6}, "PBEsol+SOC": {"specific_resistance_fOhm_m2": 2.99, "conductance_per_fOhm_m2": 0.1606, "perfect_crystal's_ballistic_conductance_per_fOhm_m2": 0.309, "percent_of_channels_reflected": 48.0, "program's_estimate_of_the_k_sum's_error_in_the_conductance_percent": 0.6}}, "range_across_methods_as_percent_of_their_mean": 21.7, "resistivity_that_one_such_boundary_across_a_line_every_10_nm_would_add_uOhm_cm": {"r²SCAN": 27.7, "PBEsol": 26.0, "LAK": 32.3, "PBEsol+SOC": 29.9}, "copper_calculated_likewise": {"boundary": "Σ5 (210)[001] symmetric tilt boundary", "specific_resistance_fOhm_m2": {"r²SCAN": 0.142, "PBEsol": 0.14, "LAK": 0.146}, "this_boundary's_over_that": {"r²SCAN": 20, "PBEsol": 19, "LAK": 22}}, "the_boundary": {"about": "In r²SCAN, for the clean boundary in the periodic bicrystal. A bond joins unlike atoms within 3.24 Å. An atom is disturbed if its neighbours lie, as a root mean square, over a tenth of the shortest bond from their places in either grain.", "lattice_constants_A": [2.994, 2.994, 2.994], "energy_J_m2": 0.603, "excess_volume_A3_per_A2": 0.17, "repeat's_area_A2": 22.0, "the_boundary's_plane_is": "a mirror", "disturbed_atoms_per_nm2": 27.3, "net_bonds_missing_per_nm2": 9.1, "shortest_distances_A": {"bicrystal": {"Al–Al": 2.67, "Al–Ir": 2.53, "Ir–Ir": 2.73}, "bulk": {"Al–Al": 2.99, "Al–Ir": 2.59, "Ir–Ir": 2.99}}}, "its_electrons": {"method": "r²SCAN", "percent_reflected_at_0.15_eV_below_the_Fermi_level_at_it_and_0.15_eV_above": [52, 46, 48], "least_and_most_Bader_charge_e": {"between_the_crystals": {"Al": [2.23, 2.33], "Ir": [-2.72, -2.16]}, "in_the_lower_crystal": {"Al": 2.33, "Ir": -2.33}}}, "structure": {"repeat_in_the_plane_A": [[4.2336, 0.0, 0.0], [0.0, 5.1851, 0.0]], "lower_crystal": {"fills_the_heights_below_A": 3.141, "vectors_A": [[4.2336, 0.0, 0.0], [0.0, 5.1851, 0.0], [-2.1168, 1.7284, 1.2221]], "atoms_A": [["Ir", 0.0, 1.728, 3.752], ["Al", 0.0, 2.593, 6.196]]}, "atoms_between_A": [["Al", 0.0, 4.316, 3.744], ["Ir", 0.0, 1.724, 3.754], ["Al", 2.117, 0.853, 4.972], ["Ir", 2.117, 3.446, 4.974], ["Al", 0.0, 2.58, 6.194], ["Ir", 0.0, -0.009, 6.187], ["Ir", 2.117, 1.712, 7.411], ["Al", 2.117, 4.309, 7.427], ["Ir", 0.0, 3.441, 8.612], ["Al", 0.0, 0.844, 8.647], ["Ir", 2.117, 5.158, 9.867], ["Al", 2.117, 2.573, 9.899], ["Ir", 0.0, 1.694, 11.024], ["Al", 0.0, 4.273, 11.059], ["Al", 2.117, 0.801, 12.392], ["Ir", 2.117, 3.396, 12.392], ["Al", 0.0, 4.273, 13.726], ["Ir", 0.0, 1.694, 13.76], ["Al", 2.117, 2.573, 14.886], ["Ir", 2.117, 5.158, 14.918], ["Al", 0.0, 0.844, 16.138], ["Ir", 0.0, 3.441, 16.172], ["Al", 2.117, 4.309, 17.357], ["Ir", 2.117, 1.712, 17.373], ["Al", 0.0, 2.58, 18.59], ["Ir", 0.0, -0.009, 18.598], ["Al", 2.117, 0.853, 19.813], ["Ir", 2.117, 3.446, 19.811], ["Al", 0.0, 4.316, 21.04], ["Ir", 0.0, 1.724, 21.031]], "upper_crystal": {"fills_the_heights_above_A": 21.644, "vectors_A": [[-4.2336, 0.0, 0.0], [0.0, -5.1851, 0.0], [2.1168, -1.7284, 1.2221]], "atoms_A": [["Ir", 0.0, 3.457, 16.144], ["Al", 0.0, 2.593, 18.588]]}}, "notes_on_the_results": {"doubts": ["In the transmission's longer slab r²SCAN leaves a force of 0.11 eV/Å on a relaxed atom."]}, "run_times": ["r²SCAN relaxation between two leads, in our DFT code (54 atoms): 11 s on one H200.", "r²SCAN transmission in our DFT code (78 atoms): 200 s on one H200.", "PBEsol transmission in our DFT code (78 atoms): 125 s on one H200.", "LAK transmission in our DFT code (78 atoms): 197 s on one H200.", "PBEsol+SOC transmission in our DFT code (78 atoms): 392 s on one H200."]}